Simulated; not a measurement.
{"formula": "Cr3CoN", "space_group": "Cmcm", "property": "relaxed structure and formation energy", "method": {"name": "r²SCAN", "program": "dft", "known_error": "On magnetic metals in our tests, it missed measured formation enthalpies by 0.08 eV per atom and volumes by 2% on average. Its competing phases and elements may have used any of our builds. Put on one zero, their energies agreed within 0.13 meV per atom in nine of ten, but about one magnetic run in fifty ended in another state."}, "notes": ["A learned potential took the relaxation's first steps, and DFT finished it. No distortion of lower symmetry was looked for, except any that an order of spins or orbitals brings, so the crystal may be unstable against one.", "The hull is built from a list of measured and predicted phases of these elements, in the same method. Most of those were relaxed by a learned potential and then loosely by DFT, which in a few left the potential's cell as it was.", "In our tests the cohesive energies of 22 transition metals missed by 0.4 eV per atom on average, and a compound carries its elements' errors in proportion.", "The states at the Fermi level are averaged over about 0.1 eV.", "A label such as Cr1 counts that element's sites, in the structure's order.", "r²SCAN can give a metal moments that are too large, or that the real one lacks, and can choose the wrong order.", "r²SCAN puts the magnetic metals Cr, Fe and Co too low in energy beside many of their compounds, so this crystal's energy above the hull may be too high."], "values": {"formation_energy_eV_per_atom": -0.107, "energy_above_hull_meV_per_atom": 238, "cohesive_energy_eV_per_atom": 4.1, "band_gap_eV": 0.0, "states_at_fermi_level_per_eV_per_atom": 0.68, "unenhanced_sommerfeld_coefficient_mJ_per_K2_per_mol_of_atoms": 1.6, "density_g_per_cm3": 6.89, "volume_Å3_per_atom": 11.03, "magnetic_order": "antiferromagnetic", "kind_of_order_is_decided_in_this_method": true, "net_moment_μB_per_formula_unit": 0.0, "dimensions_of_bonding": 3, "is_polar": false, "nearest_neighbours_Å": {"Cr–N": 1.99, "Cr–Co": 2.47}, "neighbours": {"Cr1": "2 N at 1.99 Å (163° apart), 3 Co (2 at 2.63 and 1 at 2.89 Å) and 10 Cr (2 at 2.72, 4 at 2.78 and 4 at 2.85 Å)", "Cr2": "2 N at 1.99 Å (86° apart), 3 Co (2 at 2.47 and 1 at 2.50 Å) and 9 Cr at 2.71 to 2.91 Å", "Co": "9 Cr at 2.47 to 2.89 Å and 2 Co at 2.72 Å", "N": "6 Cr at 1.99 Å [NCr₆ octahedron, angles 86 to 94°]"}, "lowest_mixture_of_other_formulas": [{"formula": "CrN", "space_group": "Fm-3m", "share_of_atoms": 0.4, "formation_energy_eV_per_atom": -0.862, "structure_is_from": "the Materials Project"}, {"formula": "Cr", "share_of_atoms": 0.4}, {"formula": "Co", "share_of_atoms": 0.2}], "energy_above_that_mixture_meV_per_atom": 238}, "structure": {"cell": {"a": 2.724, "b": 10.288, "c": 7.872}, "sites": [["Cr", "4c", 0, 0.0292, 0.25], ["Cr", "8f", 0, 0.361, 0.0343], ["Co", "4c", 0, 0.7482, 0.25], ["N", "4a", 0, 0, 0]], "relaxed_in": "r²SCAN", "before_relaxation": {"source": "a calculated one from the Alexandria database", "space_group": "Cmcm", "cell": {"a": 2.69, "b": 9.624, "c": 7.918}, "sites": [["Cr", "4c", 0, 0.0191, 0.25], ["Cr", "8f", 0, 0.3621, 0.0306], ["Co", "4c", 0, 0.7465, 0.25], ["N", "4a", 0, 0, 0]]}}, "repeats": [{"of": "relaxation and ground state", "report": ["It gave no result. It was stopped before it finished."], "run_times": {"this_calculation": ["The learned potential PET-OMat, finite-difference Hessian to precondition DFT's relaxation, 16 runs: from 8 s to 11 s (both of those: 10 atoms) on 4 vCPUs, summing to 2.6 min."]}}], "notes_on_the_results": {"notes": ["The formation energy is relative to antiferromagnetic bcc Cr, ferromagnetic fcc Co (lower in r²SCAN than its usual form) and N₂ molecules.", "Another structure of this formula, one built by analogy with a form of Cr₃IrN, in space group P-4m2, lies 20 meV per atom below the crystal. That structure has a formation energy of −0.127 eV per atom and 11.9 Å³ per atom, and is listed with 5 atoms in its primitive cell. On its own mesh of k-points, that structure's gap is zero in r²SCAN (a full calculation may find another magnetic order, and a gap that differs by about 1 eV).", "In its magnetic order, a distortion strains the crystal by up to 0.6% and shifts atoms by up to 0.05 Å, which is averaged out in the structure that is given. Before that averaging, Cr2 has 2 N at 1.97 and 2.02 Å."]}, "run_times": {"relaxation_and_ground_state": ["The learned potential PET-OMat, first guess at the structure, which DFT may not use (10 atoms): 11 s on 4 vCPUs (AMD EPYC).", "r²SCAN single point (10 atoms, 96 k-points, spin-polarised): 6.0 min on 4 vCPUs (AMD EPYC).", "r²SCAN relaxation, 8 runs (spin-polarised): from 27 s (10 atoms, 432 k-points, 9 steps) to 79 s (20 atoms, 180 k-points, 10 steps) on 16 vCPUs (AMD EPYC), summing to 6.3 min.", "r²SCAN single point, 35 runs (10 atoms, 432 k-points, light settings): from 13 s to 83 s (spin-polarised) on 4 vCPUs (AMD EPYC), summing to 24 min.", "r²SCAN single point, 47 runs (spin-polarised): from 8 s (20 atoms, 216 k-points, light settings) to 34 s (20 atoms, 270 k-points, light settings) on 16 vCPUs, summing to 14 min.", "r²SCAN single point with band energies (20 atoms, 384 k-points, bands at 288 k-points, spin-polarised): 95 s on 16 vCPUs (AMD EPYC).", "Together these used 7.8 vCPU-hours."]}}